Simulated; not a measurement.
{"formula": "SrMoO4", "space_group": "I4_1/a", "property": "Bader charges", "method": {"name": "r²SCAN, with Bader's analysis of the density", "program": "our DFT code", "known_error": "In our tests on over 100 crystals, our DFT code's and VASP's mean charges of an element differed by 0.01 e in the median, and by about 0.3 e at most, in perchlorates, where our DFT code's match a calculation with all the electrons."}, "notes": ["A Bader charge is not an oxidation state: in a salt it's usually smaller, and in an alloy it also counts how the atoms share the space.", "Our own script averages the atoms' charges, and gives any maximum of the density on a bond between two like atoms of a non-metal or metalloid to those atoms.", "The remaining notes are on the crystal's structure and ground state.", "In a wide-gap oxide of Ti, V, Nb, Ta, Mo or W, the gap in r²SCAN is typically 0 to 15% below the measured edge of absorption, by our tests."], "caution": "The crystal's structure or ground state is in some doubt; see the notes after the results.", "values": {"mean_charges_e": {"Sr": 1.69, "Mo": 2.75, "O": -1.11}, "mean_basin_volumes_Å3": {"Sr": 16.4, "Mo": 10.1, "O": 15.3}}, "structure": {"origin_choice": 2, "cell": {"a": 5.411, "c": 11.987}, "sites": [["Sr", "4a", 0, 0.25, 0.125], ["Mo", "4b", 0, 0.25, 0.625], ["O", "16f", 0.138, 0.0137, 0.7065]], "relaxed_in": "r²SCAN", "starting_structure": "a measured one from the Crystallography Open Database"}, "ground_state": {"method": "r²SCAN", "program": "our DFT code", "energy_above_hull_meV_per_atom": 0, "magnetic_order": "none"}, "notes_on_the_results": {"notes": ["The remaining notes are on the crystal's structure and ground state.", "Learned potentials relaxed some other structures of this formula and put them higher, and DFT didn't calculate them, so one may still be lower."]}, "run_times": {"this_property": ["Our DFT code, r²SCAN single point with Bader charges (12 atoms, 200 k-points): 12 s on 4 vCPUs (Intel Xeon)."]}}